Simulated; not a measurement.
{"formula": "LaNi2Pt3", "space_group": "P6/mmm", "property": "orbital make-up of the electronic states", "method": {"name": "r²SCAN, with Löwdin's projections of the states", "program": "our DFT code", "known_error": "In our tests on 61 crystals, our DFT code and VASP agreed within 0.05 eV on a centre and 1 point on a share nine times in ten, but another choice of orbitals often changes a share by 10 to 60% of itself, and typically moves a centre by 0.1 eV, or by 0.3 for an early metal's d and 0.7 for a metal's p."}, "notes": ["Our DFT code projects the states on free atoms' orbitals, made orthogonal by Löwdin's method, and our own script averages over energy, so counts and shares are approximate.", "A shell's centre is the mean energy of the middle 80% of its filled states, over all its element's atoms, and its marks are the means around their 10% and 90% points. Its count includes its share of the bonds, so a formally empty shell has one too.", "Energies are from the Fermi level, and states are counted down to −12 eV, or −17 for La 5d. A shell may have gaps between its marks, so its centre is a mean and needn't be a level. Weight in a distant band can pull a mark far out, and the centre too.", "Densities of states are of both spins, and are converged to about 5%, except beside narrow peaks and in dips. Those at the Fermi level are averaged over about 0.1 eV, so beside a steep edge they take in its tail.", "The rest of the states lies in shells that aren't named, such as most elements' outer s, or in no orbital, as between the atoms. Most metals' empty p shells aren't projected on, so their neighbours' counts and shares take in part of that weight.", "The d shell of La is wide enough to take in part of the neighbours' states, so its weight in the filled states and at the Fermi level can be too high.", "The f shell of La is empty in the free atom, so its count is mixed in from other states, and its weight in the filled states and at the Fermi level depends much on the projection.", "These states are calculated without spin–orbit coupling, which would split Pt 5d."], "caution": "The crystal's structure or ground state is in some doubt; see the notes after the results.", "structure": {"cell": {"a": 5.365, "c": 4.05}, "sites": [["La", "1a", 0, 0, 0], ["Ni", "2c", "1/3", "2/3", 0], ["Pt", "3g", 0.5, 0, 0.5]], "relaxed_in": "r²SCAN", "starting_structure": "a calculated one from the Open Quantum Materials Database"}, "values": {"filled_shells": {"La 5d": {"electrons_per_atom": 2.1, "centre_eV": -3.27, "lower_mark_eV": -5.9, "upper_mark_eV": -0.8}, "La 4f": {"electrons_per_atom": 0.2, "centre_eV": -2.08, "lower_mark_eV": -4.8, "upper_mark_eV": -0.4}, "Ni 3d": {"electrons_per_atom": 8.8, "centre_eV": -1.64, "lower_mark_eV": -3.9, "upper_mark_eV": -0.6}, "Pt 5d": {"electrons_per_atom": 8.9, "centre_eV": -3.71, "lower_mark_eV": -5.7, "upper_mark_eV": -1.3}}, "states_at_the_fermi_level_per_eV_per_atom": 0.76, "mean_states_per_eV_per_atom_in_ranges_from_the_fermi_level": {"−1.5 to 0 eV": 1.58, "−0.3 to 0 eV": 0.63, "0 to 0.3 eV": 0.81, "0 to 1.5 eV": 0.51}, "shares_at_the_fermi_level_percent": {"Ni 3d": 41, "Pt 5d": 37, "La 5d": 6, "La 4f": 1, "the rest": 14}, "states_at_the_fermi_level_per_eV_per_atom_of_its_element": {"La 5d": 0.29, "La 4f": 0.052, "Ni 3d": 0.93, "Pt 5d": 0.56}}, "ground_state": {"method": "r²SCAN", "program": "our DFT code", "energy_above_hull_meV_per_atom": 0, "magnetic_order": "antiferromagnetic", "kind_of_order_is_decided_in_this_method": false}, "notes_on_the_results": {"notes": ["Within 1.5 eV of the Fermi level the density of states, per eV and atom and averaged over about 0.1 eV, is highest (2.40) at −0.85 eV. It stays above half of that from −2.73 to −0.58 eV, which reaches beyond those 1.5 eV. Within 1.5 eV of the Fermi level it is lowest (0.31) at +0.80 eV.", "The remaining notes are on the crystal's structure and ground state.", "The magnetic order is undecided, since the lowest states are too close to rank with confidence. DFT often gives a metal weak moments that the real one lacks, so this one's may not be real.", "The moments vanish in a run with spin–orbit coupling, so the magnetic order that is given may exist only without it."]}, "run_times": {"this_property": ["Our DFT code, r²SCAN single point with density of states (12 atoms, 320 k-points, 1,568-point k-mesh for the density of states, spin-polarised): 36 s on 16 vCPUs (AMD EPYC)."]}}